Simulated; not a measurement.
{"material": "amorphous As₄₇Ge₂₂Se₃₁", "nominal_atomic_percent": {"As": 47.0, "Ge": 22.0, "Se": 31.0}, "how_its_cells_were_made": "A learned potential (a NEP) cooled 6 melts of about 100 atoms (starting temperature 1200 K) at 0.7 K/ps, under 0.3 GPa, and another, PET-MAD, annealed them. VASP, in r²SCAN+rVV10 without spin, then relaxed each glass's atoms and volume at 0 K. The melts were cooled under a load, which was chosen to bring six trial glasses near their measured densities. So fast a quench leaves more disorder than a real glass has, and the composition may really crystallise or unmix.", "cell": "Number 6 of 6. One cell's values scatter about the glass's.", "atoms_in_the_cell": {"As": 48, "Ge": 22, "Se": 31}, "structure": {"method": "A learned potential's quench, last relaxed in r²SCAN+rVV10 by our DFT code.", "cubic_cell_side_angstrom": 13.94, "positions_angstrom": {"As": [[13.1, 9.08, 10.83], [6.55, 13.02, 11.37], [5.38, 8.4, 7.73], [4.26, 6.1, 3.72], [9.46, 5.76, 13.29], [7.84, 3.87, 2.55], [2.91, 8.17, 3.32], [1.93, 0.12, 12.96], [6.95, 1.51, 11.07], [0.81, 11.32, 8.58], [0.06, 10.68, 12.55], [1.63, 3.61, 12.51], [11.92, 2.89, 7.99], [5.29, 9.9, 0.8], [9.99, 6.93, 1.49], [5.47, 4.7, 12.9], [6.23, 5.0, 10.52], [6.07, 7.11, 2.34], [2.31, 9.57, 12.36], [3.08, 5.03, 1.82], [13.56, 4.86, 1.12], [5.23, 0.85, 4.88], [12.07, 5.45, 4.78], [11.41, 7.82, 5.11], [1.05, 4.38, 3.07], [5.12, 9.28, 3.18], [11.91, 12.08, 9.7], [12.34, 7.89, 7.39], [3.07, 10.91, 0.41], [13.43, 10.05, 6.82], [10.81, 10.06, 10.57], [10.12, 13.68, 10.18], [2.56, 7.32, 1.0], [8.94, 8.22, 5.25], [11.85, 11.95, 7.19], [2.79, 1.78, 11.27], [4.01, 13.27, 3.19], [5.87, 6.1, 7.25], [8.32, 1.01, 6.62], [3.26, 7.92, 8.95], [0.56, 12.29, 4.81], [2.97, 11.54, 10.94], [4.0, 12.74, 12.91], [8.27, 12.16, 9.73], [4.85, 7.55, 0.17], [3.23, 11.11, 8.41], [0.1, 13.18, 7.17], [0.78, 12.66, 11.13]], "Ge": [[3.98, 13.2, 7.01], [8.16, 6.45, 6.75], [7.23, 0.6, 0.75], [1.25, 4.95, 8.0], [11.49, 5.19, 2.37], [7.34, 7.18, 10.6], [11.64, 8.41, 0.36], [13.07, 9.66, 3.9], [4.97, 2.34, 12.33], [7.62, 4.17, 0.08], [7.04, 13.28, 7.91], [10.39, 8.84, 8.5], [13.46, 2.56, 0.16], [2.28, 1.73, 6.47], [7.72, 3.35, 7.65], [7.19, 1.44, 3.18], [3.94, 5.76, 9.98], [10.28, 1.02, 8.09], [12.46, 0.87, 1.76], [1.01, 0.75, 4.48], [11.41, 11.78, 1.61], [13.57, 3.55, 11.02]], "Se": [[8.18, 7.74, 12.73], [0.34, 6.37, 4.27], [3.2, 3.86, 8.77], [5.3, 0.69, 8.81], [6.17, 9.12, 10.03], [10.98, 10.97, 3.76], [13.55, 8.99, 1.57], [12.5, 7.32, 12.34], [4.01, 2.85, 5.02], [12.72, 1.52, 4.09], [2.9, 11.69, 4.79], [4.96, 1.41, 0.59], [6.0, 11.79, 6.45], [8.97, 9.93, 6.91], [13.41, 5.45, 9.55], [8.44, 1.99, 13.08], [10.14, 3.22, 2.15], [13.59, 12.67, 1.38], [9.06, 0.42, 4.41], [10.48, 10.44, 13.82], [7.62, 12.5, 13.49], [0.48, 3.49, 6.34], [13.29, 1.67, 9.54], [2.47, 5.83, 11.85], [9.3, 6.74, 9.07], [2.24, 0.69, 2.42], [1.97, 7.05, 7.1], [9.73, 3.11, 9.32], [10.26, 13.85, 1.42], [11.74, 3.33, 12.51], [9.03, 4.45, 5.86]]}}, "density": {"method": "The volume that VASP's r²SCAN+rVV10 gave after the learned potential's quench.", "known_error": "It was about 4% under the measured density in 32 chalcogenide glasses and films.", "g_per_cm3": 4.68}, "thermal_conductivity": {"method": "Calculated by the harmonic theory of Allen and Feldman, in r²SCAN+rVV10 without spin, by our plane-wave PAW DFT code. That relaxed the cell's atoms again at its volume, to 0.003 eV/Å, and found its force constants by perturbation theory, at 300 eV and Γ. They were interpolated to 4×4×4 wavevectors, with the long-ranged forces of the Born charges. A mode's diffusivity sums its couplings to the others by the heat flux, and we gave that sum's delta function a Gaussian's standard deviation of 0.45 meV, which is four spacings of the lower half of the modes. The modes have Bose–Einstein statistics, and the structure is frozen at every temperature. Anharmonicity, the long free paths of sound waves, any electrons' heat and a film's interfaces are left out.", "known_error": "It usually reads low, and it failed its check on changes. For about 35 chalcogenide glasses and films at room temperature, it gave a median of about 0.75 of the measured value, and 0.6 to 1.15 for eight in ten. Most bulk selenides read about 0.7, as did Ge₂Sb₂Te₅, the best-measured film, while one laboratory's films and two Te-rich glasses mostly read high. It followed the changes among bulk Ge–Ga–Se glasses, but among like tellurides it did worse than assuming none. Other temperatures are unchecked, and many such glasses soften or crystallise below 600 K.", "at_300_k_w_per_m_k": 0.172, "along_x_y_and_z_at_300_k_w_per_m_k": [0.175, 0.166, 0.175], "by_temperature_w_per_m_k": {"100 K": 0.153, "150 K": 0.163, "200 K": 0.168, "250 K": 0.171, "300 K": 0.172, "400 K": 0.173, "500 K": 0.174, "600 K": 0.174}}, "dielectric_response": {"method": "Perturbation theory in r²SCAN+rVV10 by our DFT code, on one shifted k-point, with the ions' part from the harmonic modes at Γ. One soft mode can dominate that part in a cell.", "known_error": "These weren't checked against measurements, and defect levels in a quenched cell's gap can inflate them. In 99 chalcogenide cells the electronic constant was a median 6% above that of a method in VASP, and the static one 9%. In this cell, the program warned that the k-points may be too few for this response.", "electronic_dielectric_constant": 13.2, "static_dielectric_constant": 22.7, "mean_born_charges_e": {"As": 0.22, "Ge": 1.99, "Se": -1.75}}, "run_times": ["r²SCAN+rVV10 relaxation, perturbation theory with a field and Allen–Feldman sums in our DFT code (101 atoms): 928 s on 16 vCPUs (AMD EPYC)."]}